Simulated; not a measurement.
{"formula": "La2CuGe", "space_group": "P2_1/m", "property": "magnetic moments under pressure", "method": {"name": "r²SCAN, from cells of slightly less and more volume with the shape and atoms relaxed, at 0 K", "program": "dft", "known_error": "In our tests of r²SCAN on three strongly magnetic metals, the net moment's fall with pressure was within 12% of the measured one in two of them, but three times too small in YFe₂, and in 29 crystals whose d ln m/d ln V was 1 or more, another meta-GGA found no magnetic order in half, and typically differed by a factor of two in the rest."}, "notes": ["The remaining notes are on the crystal's structure and ground state.", "r²SCAN can give a metal moments that are too large, or that the real one lacks, and can choose the wrong order."], "caution": "The crystal's structure or ground state is in some doubt; see the notes after the results.", "values": {"log_moment_slope_with_log_volume": 1.85, "hydrostatic_bulk_modulus_GPa": 53.5}, "structure": {"cell": {"a": 6.211, "b": 4.286, "c": 8.463, "beta": 110.69}, "sites": [["La", "2e", 0.2124, 0.25, 0.4098], ["La", "2e", 0.2233, 0.25, 0.9454], ["Cu", "2e", 0.5944, 0.25, 0.7718], ["Ge", "2e", 0.6595, 0.25, 0.2945]], "relaxed_in": "r²SCAN", "starting_structure": "a calculated one from the Alexandria database"}, "ground_state": {"method": "r²SCAN", "program": "dft", "energy_above_hull_meV_per_atom": 71, "magnetic_order": "antiferromagnetic", "kind_of_order_is_decided_in_this_method": false}, "notes_on_the_results": {"notes": ["With 2% less and more volume (steps of 0.02 in ln V), and the shape and atoms relaxed, in the same magnetic order, the pressure changes by +1.10 and −1.04 GPa, which is a bulk modulus of 53.5 GPa. Each 1% of volume changes a by 0.36%, b by 0.28% and c by 0.29%, and the angles too.", "The integral of the spin density's size, which is 0.18 μB per atom, changes by −3.89% when squeezed and by +3.51% when stretched, so d ln m/d ln V is 1.85.", "The remaining notes are on the crystal's structure and ground state.", "The magnetic order is undecided, since the lowest states are too close to rank with confidence."]}, "run_times": {"this_property": ["r²SCAN relaxation in a fixed cell, 7 runs (16 atoms, 224 k-points, spin-polarised): from 63 s (1 step) to 1.9 min (4 steps) on 16 vCPUs (AMD EPYC), summing to 10 min."]}}